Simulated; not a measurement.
{"formula": "CoRuS4", "space_group": "P2_1/c", "property": "magnetocrystalline anisotropy and orbital moments", "method": {"name": "r²SCAN with spin–orbit coupling, in the projected form, by second variation, summed by tetrahedra, without the spins' canting", "program": "dft", "known_error": "On 20 ferromagnetic metals in our tests, given their measured structures and orders, it had the measured easy direction for 16 and the anisotropy constant within a factor of two for 10, but another order can reverse its sign. r²SCAN has no unique form for spins that can tilt. On 60 random magnets with small cells, in the DFT code but with smearing, older PAW data and coarser k-meshes, the spin–orbit part in its multicollinear form, which we trust less, differed from the projected form's by a median of 21%, and had the other sign for 6."}, "notes": ["The anisotropy is for 0 K, and includes the dipolar energy. We haven't tested the orbital moments against measurements.", "The remaining notes are on the crystal's structure and ground state.", "Without a U, r²SCAN can turn an insulating sulfide or selenide with moments into a metal, as r²SCAN did GaV₄S₈ in our tests, though most such metals had no gap in HSE06 either.", "r²SCAN can give a metal moments that are too large, or that the real one lacks, and can choose the wrong order."], "values": {"anisotropy_constant_MJ_per_m3": 0.087, "anisotropy_energy_meV_per_magnetic_atom": 0.048, "easy_axis": "[301]", "hard_axis": "[1 0 −3]", "direction_is_clear_of_the_k_point_error": true, "spin_magnetisation_T": 0.13, "orbital_moments_μB": {"spins along [301]": {"Co": 0.04, "Ru": 0.003}, "spins along b": {"Co": 0.037, "Ru": 0.008}}}, "structure": {"cell": {"a": 5.559, "b": 5.601, "c": 5.617, "beta": 90.64}, "sites": [["Co", "2a", 0, 0, 0], ["Ru", "2d", 0.5, 0, 0.5], ["S", "4e", 0.1077, 0.1111, 0.6082], ["S", "4e", 0.3866, 0.6097, 0.6098]], "relaxed_in": "r²SCAN", "starting_structure": "a calculated one from the Materials Project"}, "ground_state": {"method": "r²SCAN", "program": "dft", "energy_above_hull_meV_per_atom": 15, "magnetic_order": "ferromagnetic"}, "notes_on_the_results": {"notes": ["Spin–orbit coupling is added to the collinear state by second variation. In r²SCAN the spin moments within atomic spheres are Co 1.16, Ru −0.09 μB.", "The easiest direction is [301]. Spins along b cost 0.048 meV per magnetic atom more, and along [1 0 −3], the hardest, 0.086. The barrier between the first two is K = 0.087 MJ/m³, to within about 0.003 from the k-points and how they are summed.", "In meV per magnetic atom, the energy along b less that along [301] is made of +0.053 from spin–orbit coupling in second variation with smearing, −0.002 from removing the smearing and −0.003 from the dipolar fields between the atoms (without a sample's shape). Half the change in each element's spin–orbit energy is Co +0.089, Ru −0.013, S −0.023. That splits what two elements cause together equally between them, and would add up to the first part if second order were exact.", "Orbital moments are means over a site's atoms, projected on orthogonalised (Löwdin) atomic orbitals, in second variation, and positive where parallel to the atom's spin.", "The anisotropy field 2|K|/M would be 1.65 T and the hardness 2.49, but no field, magnetic hardness or energy product is given as a value where μ₀M is under 0.2 T.", "The dipolar part is summed over the spin density of the run without spin–orbit coupling. It leaves out each atom's field on itself, taking an atom to be all the points that lie nearest to it.", "In its projected form, r²SCAN sees the spin density only along the direction that is being tested, so a tilt of the spins away from that direction has no exchange field. Symmetry lets the spins cant when they lie along some of these directions. The projected form leaves out the energy of that canting, which can exceed the whole anisotropy, and reverse its sign.", "The finest k-mesh has 2,000 points. The directions' energies are summed on it by tetrahedra, which have no smearing but converge more slowly with the k-mesh. The density, the spin and orbital moments and the elements' shares have a Gaussian smearing of 0.1 eV. The PAW data and the cutoff, of 561 eV, are the defaults of the DFT code."]}, "run_times": {"this_property": ["r²SCAN single point (12 atoms, 250 k-points, spin-polarised): 49 s on 4 vCPUs (Intel Xeon).", "NumPy and SciPy, dipolar sum over the spin density: 9 s on 4 vCPUs (Intel Xeon).", "r²SCAN single point with force-theorem magnetic anisotropy, continued from the converged state (12 atoms, 250 k-points, 2,000-point k-mesh for the non-self-consistent bands, spin-polarised): 8.3 min on 4 vCPUs (Intel Xeon).", "Together these used 37 vCPU-minutes."]}}